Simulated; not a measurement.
{"formula": "La5Ge2Sb2", "space_group": "Cmce", "property": "magnetic ground state among collinear orders", "method": {"name": "r²SCAN+rVV10", "program": "dft", "known_error": "On metals with no moment on V to Ni or in an f shell in our tests, it told rightly whether a magnet has a net moment or is an antiferromagnet in 4 of 7, gave moments to 7 of 18 that have no magnetic order, and made weak magnets' moments several times too large. Its competing phases and elements may have used any of our builds. Put on one zero, their energies agreed within 0.13 meV per atom in nine of ten, but about one magnetic run in fifty ended in another state."}, "notes": ["The moments are spins alone, and a site's is that within a sphere whose radius is about 0.4 of its atom's shortest bond.", "A label such as La1 counts that element's sites, in the structure's order.", "The values with spin–orbit coupling rest on a further run, with no atom moved and the spins started along c. All the others leave it out.", "The polarisation is averaged over about 0.1 eV."], "caution": "Some of these results are doubtful; see the notes after them.", "structure": {"cell": {"a": 15.973, "b": 8.349, "c": 8.399}, "sites": [["La", "4a", 0, 0, 0], ["La", "16g", 0.1301, 0.1684, 0.3342], ["Ge", "8f", 0, 0.1361, 0.6356], ["Sb", "8d", 0.2044, 0, 0]], "relaxed_in": "r²SCAN+rVV10", "starting_structure": "a calculated one from the Alexandria database"}, "values": {"magnetic_order": "ferromagnetic", "kind_of_order_is_decided_in_this_method": true, "net_moment_μB_per_formula_unit": 0.71, "magnetisation_T": 0.03, "site_moments_μB": {"La1": 0.12, "La2": 0.05}, "spin_polarisation_at_fermi_level_percent": 29, "with_spin_orbit": {"net_spin_moment_μB_per_formula_unit": 0.7}, "without_it_on_the_same_k_points": {"net_spin_moment_μB_per_formula_unit": 0.7}, "list_of_orders": [{"order": "parallel spins", "energy_meV_per_magnetic_atom": 0}, {"order": "no moments", "energy_meV_per_magnetic_atom": 7.8}]}, "ground_state": {"method": "r²SCAN+rVV10", "program": "dft", "energy_above_hull_meV_per_atom": 27}, "notes_on_the_results": {"notes": ["By their coarse meshes of k-points, the list's energies can be several meV off.", "DFT often gives a metal weak moments that the real one lacks, so this one's may not be real.", "This is the lowest state found from five collinear starts. The list's distances and energies, per magnetic atom, are from rougher runs with fewer k-points, on the structure relaxed from parallel spins. With the full k-points, and relaxed only where that promised a gain, the best other state lies 6.9 meV per magnetic atom higher. Most of the moment lies outside the spheres of the atoms that count as magnetic, so these energies aren't couplings between those atoms' spins. The atoms that count as magnetic here are 1/5 of the La."]}}